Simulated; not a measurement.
{"formula": "Tl2GaCrO6", "space_group": "C2/m", "property": "orbital make-up of the electronic states", "method": {"name": "r²SCAN, with Löwdin's projections of the states", "program": "our DFT code", "known_error": "In our tests on 61 crystals, our DFT code and VASP agreed within 0.05 eV on a centre and 1 point on a share nine times in ten, but another choice of orbitals often changes a share by 10 to 60% of itself, and typically moves a centre by 0.1 eV, or by 0.3 for an early metal's d and 0.7 for a metal's p."}, "notes": ["Our DFT code projects the states on free atoms' orbitals, made orthogonal by Löwdin's method, and our own script averages over energy, so counts and shares are approximate.", "A shell's centre is the mean energy of the middle 80% of its filled states, over all its element's atoms, and its marks are the means around their 10% and 90% points. Its count includes its share of the bonds, so a formally empty shell has one too.", "What a shell has below the lowest energy that is counted, as in the 2s bands of N, O and F, is left out, so its count can be short.", "Energies are from the Fermi level, and states are counted down to −12 eV, or −17 for Tl 6s and Ga 4s. A shell may have gaps between its marks, so its centre is a mean and needn't be a level. Weight in a distant band can pull a mark far out, and the centre too.", "Densities of states are of both spins, and are converged to about 5%, except beside narrow peaks and in dips. Those at the Fermi level are averaged over about 0.1 eV, so beside a steep edge they take in its tail.", "The rest of the states lies in shells that aren't named, such as most elements' outer s, or in no orbital, as between the atoms. Most metals' empty p shells aren't projected on, so their neighbours' counts and shares take in part of that weight.", "These states are calculated without spin–orbit coupling, which would split Tl 6p.", "The remaining notes are on the crystal's structure and ground state.", "Without a U, r²SCAN can turn an insulating oxide or halide with moments into a metal.", "r²SCAN can give a metal moments that are too large, or that the real one lacks, and can choose the wrong order."], "caution": "Some of these results are doubtful; see the notes after them.", "structure": {"cell": {"a": 9.372, "b": 5.448, "c": 5.291, "beta": 124.08}, "sites": [["Tl", "4i", 0.2501, 0, 0.7714], ["Ga", "2a", 0, 0, 0], ["Cr", "2d", 0, 0.5, 0.5], ["O", "4i", 0.2522, 0, 0.3736], ["O", "8j", 0.0661, 0.2496, 0.817]], "relaxed_in": "r²SCAN", "starting_structure": "a calculated one from the Alexandria database"}, "values": {"filled_shells": {"Tl 6s": {"electrons_per_atom": 0.8, "centre_eV": -6.3, "lower_mark_eV": -7.3, "upper_mark_eV": -2.8}, "Tl 6p": {"electrons_per_atom": 0.7, "centre_eV": -4.14, "lower_mark_eV": -6.3, "upper_mark_eV": -2.1}, "Ga 4s": {"electrons_per_atom": 0.5, "centre_eV": -7.03, "lower_mark_eV": -7.6, "upper_mark_eV": -5.0}, "Ga 4p": {"electrons_per_atom": 0.7, "centre_eV": -5.13, "lower_mark_eV": -7.6, "upper_mark_eV": -3.0}, "Cr 3d": {"electrons_per_atom": 4.1, "centre_eV": -2.13, "lower_mark_eV": -5.7, "upper_mark_eV": -0.3}, "O 2p": {"electrons_per_atom": 4.9, "centre_eV": -3.53, "lower_mark_eV": -6.6, "upper_mark_eV": -1.7}}, "states_at_the_fermi_level_per_eV_per_atom": 0.024, "mean_states_per_eV_per_atom_in_ranges_from_the_fermi_level": {"−1.5 to 0 eV": 0.23, "−0.3 to 0 eV": 0.28, "0 to 0.3 eV": 0.009, "0 to 1.5 eV": 0.034}, "shares_at_the_fermi_level_percent": {"Cr 3d": 57, "O 2p": 37, "Tl 6s": 2, "Tl 6p": 1, "Ga 4s": 1, "the rest": 3}, "states_at_the_fermi_level_per_eV_per_atom_of_its_element": {"Tl 6s": 0.002, "Tl 6p": 0.001, "Ga 4s": 0.001, "Ga 4p": 0.0, "Cr 3d": 0.13, "O 2p": 0.014}}, "ground_state": {"method": "r²SCAN", "program": "our DFT code", "energy_above_hull_meV_per_atom": 131, "magnetic_order": "antiferromagnetic"}, "notes_on_the_results": {"notes": ["Averaged over about 0.1 eV, the curve that gives the ranges' means has 0.070 at its own Fermi level, so the figures at the Fermi level depend much on how the states are smeared and sampled.", "Within 1.5 eV of the Fermi level the density of states, per eV and atom and averaged over about 0.1 eV, is highest (0.65) at −0.45 eV. It stays above half of that from −0.62 to −0.18 eV. Unaveraged, it is under 0.002, as in a gap or a very light band, from about −1.29 to −0.79 eV."]}, "run_times": {"this_property": ["Our DFT code, r²SCAN single point with density of states (20 atoms, 245 k-points, 1,296-point k-mesh for the density of states, spin-polarised): 70 s on 16 vCPUs (AMD EPYC)."]}}